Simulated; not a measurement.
{"formula": "Y3Pd12Cu", "space_group": "P4/mmm", "property": "relaxed structure and formation energy", "method": {"name": "r²SCAN", "program": "dft", "known_error": "On alloys and other crystals with few anions or none in our tests, it missed measured formation enthalpies by 0.05 eV per atom and volumes by 1.5% on average. Its competing phases and elements may have used any of our builds. Put on one zero, their energies agreed within 0.13 meV per atom in nine of ten, but about one magnetic run in fifty ended in another state."}, "notes": ["A learned potential took the relaxation's first steps, and DFT finished it. No distortion of lower symmetry was looked for, except any that an order of spins or orbitals brings, so the crystal may be unstable against one.", "The hull is built from a list of measured and predicted phases of these elements, in the same method. Most of those were relaxed by a learned potential and then loosely by DFT, which in a few left the potential's cell as it was.", "In our tests the cohesive energies of 22 transition metals missed by 0.4 eV per atom on average, and a compound carries its elements' errors in proportion.", "The states at the Fermi level are averaged over about 0.1 eV.", "A label such as Y1 counts that element's sites, in the structure's order.", "The formation energy is relative to hcp Y (ferromagnetic in r²SCAN, unlike the real metal; the moments lower that metal by about 40 meV per Y atom), fcc Pd (ferromagnetic in r²SCAN, unlike the real metal; the moments lower that metal by about 10 meV per Pd atom) and fcc Cu.", "Our list of phases has no other structure of this formula, so none was compared."], "caution": "Some of these results are doubtful; see the notes after them.", "values": {"formation_energy_eV_per_atom": -0.656, "energy_above_hull_meV_per_atom": 23, "cohesive_energy_eV_per_atom": 4.75, "band_gap_eV": 0.0, "states_at_fermi_level_per_eV_per_atom": 0.71, "unenhanced_sommerfeld_coefficient_mJ_per_K2_per_mol_of_atoms": 1.68, "density_g_per_cm3": 10.14, "volume_Å3_per_atom": 16.45, "magnetic_order": "ferromagnetic", "kind_of_order_is_decided_in_this_method": false, "net_moment_μB_per_formula_unit": 0.31, "dimensions_of_bonding": 3, "is_polar": false, "nearest_neighbours_Å": {"Pd–Cu": 2.7, "Pd–Pd": 2.7, "Y–Pd": 2.88}, "neighbours": {"Y1 and Y2": "12 Pd at 2.88 to 2.90 Å [cuboctahedron]", "Pd1, Pd3 and Pd4": "4 Y at 2.88 to 2.90 Å and 8 Pd at 2.88 to 2.89 Å [cuboctahedron]", "Pd2": "8 Pd at 2.70 Å and 4 Cu at 2.88 Å [cuboctahedron]", "Pd5": "8 Pd (2 at 2.70, 4 at 2.88 and 2 at 2.89 Å), 2 Cu at 2.70 Å and 2 Y at 2.89 Å [cuboctahedron]", "Cu": "12 Pd (8 at 2.70 and 4 at 2.88 Å) [cuboctahedron]"}, "shortest_distances_of_other_pairs_Å": {"Y–Cu": 3.82}, "lowest_mixture_of_other_formulas": [{"formula": "YPd3", "space_group": "Pm-3m", "share_of_atoms": 0.625, "formation_energy_eV_per_atom": -0.883, "structure_is_from": "the Materials Project"}, {"formula": "YPd7", "space_group": "Fm-3m", "share_of_atoms": 0.25, "formation_energy_eV_per_atom": -0.448, "structure_is_by_analogy": true}, {"formula": "PdCu", "space_group": "Pm-3m", "share_of_atoms": 0.125, "formation_energy_eV_per_atom": -0.124, "structure_is_from": "the Materials Project"}], "energy_above_that_mixture_meV_per_atom": 23}, "structure": {"cell": {"a": 4.072, "c": 15.874}, "sites": [["Y", "1a", 0, 0, 0], ["Y", "2g", 0, 0, 0.2594], ["Pd", "1c", 0.5, 0.5, 0], ["Pd", "1d", 0.5, 0.5, 0.5], ["Pd", "2h", 0.5, 0.5, 0.2588], ["Pd", "4i", 0, 0.5, 0.1294], ["Pd", "4i", 0, 0.5, 0.3882], ["Cu", "1b", 0, 0, 0.5]], "relaxed_in": "r²SCAN", "before_relaxation": {"source": "a calculated one from the Alexandria database", "space_group": "P4/mmm", "cell": {"a": 4.104, "c": 16.156}, "sites": [["Y", "1a", 0, 0, 0], ["Y", "2g", 0, 0, 0.2587], ["Pd", "1c", 0.5, 0.5, 0], ["Pd", "1d", 0.5, 0.5, 0.5], ["Pd", "2h", 0.5, 0.5, 0.2583], ["Pd", "4i", 0, 0.5, 0.1292], ["Pd", "4i", 0, 0.5, 0.3877], ["Cu", "1b", 0, 0, 0.5]]}}, "notes_on_the_results": {"notes": ["The relaxed crystal is itself among the listed phases, one from Alexandria.", "The magnetic order is undecided, since the lowest states are too close to rank with confidence. DFT often gives a metal weak moments that the real one lacks, so this one's may not be real."]}, "run_times": {"relaxation_and_ground_state": ["The learned potential PET-MAD, first guess at the structure, which DFT may not use (16 atoms): 11 s on 4 vCPUs (Intel Xeon).", "r²SCAN single point, 4 runs (16 atoms): from 22 s (144 k-points, light settings) to 57 s (144 k-points, spin-polarised, light settings) on 4 vCPUs (Intel Xeon), summing to 2.5 min.", "r²SCAN single point, 5 runs: from 23 s to 2.8 min (both of those: 32 atoms, 72 k-points, spin-polarised, light settings) on 16 vCPUs (Intel Xeon), summing to 5.3 min.", "r²SCAN relaxation (16 atoms, 243 k-points, spin-polarised, 4 steps): 34 s on 16 vCPUs (Intel Xeon).", "r²SCAN single point with band energies (16 atoms, 768 k-points, bands at 103 k-points, spin-polarised): 2.0 min on 16 vCPUs (Intel Xeon).", "Together these used 2.3 vCPU-hours."]}}